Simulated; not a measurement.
{"material": "Al0.67Sc0.33N with Gd on 12.5% of the cation sites, stress-free", "wanted": "its permittivity, stiffness and piezoelectric constants", "series": ["Wurtzites with 6 Gd on cation sites, in a cell of 48 formula units, stress-free: the host changes", "Al0.67Sc0.33N with 6 X on cation sites, in a cell of 48 formula units, stress-free: the element X changes", "Al0.67Sc0.33N with n Gd on cation sites, in a cell of 48 formula units, stress-free: the number n changes"], "method": "Plane-wave PAW DFT in our DFT code, at 0 K, in a neutral periodic cell of 48 formula units, Al26Sc16Gd6N48, with a smooth cutoff centred at 570 eV (510 in HSE06). Structures were searched with the learned potential PET-MAD, and relaxed on the forces of r²SCAN+rVV10. The cations are in one fixed quasi-random arrangement. The cell's a and c are relaxed, and it keeps its hexagonal shape. The 4f shell of Gd is held in the core. Values in r²SCAN, PBEsol, LDA and HSE06 are each relaxed again in that functional, on its own lattice. Gaps are between the last filled and the first empty level on four k-points that include Γ, after a search for lower electronic states. Optical permittivities and Born charges are by perturbation theory, on k-points that our DFT code refines. The ions' harmonic response, the stiffness and the Berry phases are by finite differences on the k-point (¼, ¼, ¼), and in HSE06 on those four points.", "definitions": "Permittivities are relative and at fixed strain, stiffnesses are at fixed field, and piezoelectric constants are the proper ones. All are those of one domain, with no part from moving walls, hopping defects or a change of phase. Axis 3 is c, from a cation to the anion that it bonds along c, and the tensors are averaged about it. d33f = e33/C33 and e31f = e31 − e33·C13/C33 are a clamped film's, kt² = e33²/(e33² + ε₀·ε33·C33), and the sound speed is the longitudinal one at open circuit. The effective polar frequency is that at which one vibration with all the Born charges' strength would give the ions' part of the permittivity. The shifts are means along axis 3, for a field or a strain along it, and linearity is tested only there. Coordinations are Hoppe's effective ones.", "known_errors": ["Mean errors of r²SCAN+rVV10 against measurements at room temperature, with marks that were set beforehand: undoped wurtzites' stiffness, 5% on 15 values (mark 10%); undoped wurtzites' piezoelectric constants, 17% on 6 values (mark 20%); undoped wurtzites' static permittivity, 8% on 5 values (mark 15%); AlScN's stiffness, 5% on 14 values (mark 10%) and 8% on 6 changes with doping (mark 50%); AlScN's piezoelectric constants e, 10% on 11 values (mark 20%) and 22% on 2 changes with doping (mark 50%); AlScN's piezoelectric constants d, 13% on 7 values (mark 30%); d33 in wurtzite alloys other than AlScN, 57% on 4 values (mark 30%), which misses; their gain in d33, 37% on 6 changes with doping (mark 50%); AlN alloys' coupling, 36% on 7 values (mark 30%) and 65% on 2 changes with doping (mark 50%), which misses; AlN alloys' sound speed, 6% on 5 values (mark 7%) and 20% on 3 changes with doping (mark 50%); AlN alloys' static permittivity, 19% on 8 values (mark 20%); wurtzites' optical permittivity, 12% on 11 values (mark 10%) and 37% on 5 changes with doping (mark 50%), which misses.", "For AlN and its alloys alone, the sizes were off by these amounts: static permittivity −35 to +15% (9 values); constants e −13 to +24% (14 values); constants d −22 to +28% (9 values); coupling −4 to +94% (7 values); stiffness −16 to +14% (19 values); optical permittivity −6 to −3% (3 values).", "Most alloys' measured values are films' or resonators', and laboratories differ by up to about half, so that error may not all be the method's. Strained films, GaN's piezoelectric constants and hosts other than AlN, GaN and ZnO weren't checked against measurements.", "Against denser k-meshes, in three alloys, the semilocal permittivities, stiffnesses and e33 moved by 0.2% at most, and the shears' e by under 2%.", "In 8 polar cells VASP, along our DFT code's patterns of shifts, differed on average by 12.6% in the ions' part of ε33, 1.2% in e33 and 0.3% in C33.", "In 12 nitride alloys, the standard deviation between two or three quasi-random arrangements was 0 to 8% in e33, 1 to 12% in d33f and 0 to 5% in ε33."], "phases": {"wurtzite": {"static_permittivity_33": {"r²SCAN+rVV10": 14.91, "r²SCAN": 14.9, "PBEsol": 16.03, "LDA": 15.82, "HSE06": 14.69}, "static_permittivity_11": {"r²SCAN+rVV10": 10.59, "r²SCAN": 10.63, "PBEsol": 11.16, "LDA": 10.98, "HSE06": 10.33}, "optical_permittivity_33": {"r²SCAN+rVV10": 5.6, "r²SCAN": 5.57, "PBEsol": 6.17, "LDA": 6.13, "HSE06": 5.28}, "optical_permittivity_11": {"r²SCAN+rVV10": 5.4, "r²SCAN": 5.37, "PBEsol": 5.89, "LDA": 5.87, "HSE06": 5.08}, "e33_C_per_m2": {"r²SCAN+rVV10": 2.62, "r²SCAN": 2.52, "PBEsol": 2.8, "LDA": 2.94, "HSE06": 2.61}, "e31_C_per_m2": {"r²SCAN+rVV10": -0.77, "r²SCAN": -0.73, "PBEsol": -0.79, "LDA": -0.83, "HSE06": -0.75}, "e15_C_per_m2": {"r²SCAN+rVV10": -0.27, "r²SCAN": -0.25, "PBEsol": -0.26, "LDA": -0.28, "HSE06": -0.25}, "d33_pm_per_V": {"r²SCAN+rVV10": 28.0, "r²SCAN": 26.0, "PBEsol": 36.9, "LDA": 39.1, "HSE06": 28.0}, "d31_pm_per_V": {"r²SCAN+rVV10": -10.8, "r²SCAN": -10.0, "PBEsol": -13.9, "LDA": -14.7, "HSE06": -10.7}, "d15_pm_per_V": {"r²SCAN+rVV10": -2.9, "r²SCAN": -2.7, "PBEsol": -3.0, "LDA": -3.0, "HSE06": -2.7}, "d33f_pm_per_V": {"r²SCAN+rVV10": 13.64, "r²SCAN": 13.04, "PBEsol": 16.35, "LDA": 16.6, "HSE06": 13.72}, "e31f_C_per_m2": {"r²SCAN+rVV10": -2.52, "r²SCAN": -2.36, "PBEsol": -2.86, "LDA": -3.07, "HSE06": -2.5}, "thickness_coupling_kt2_percent": {"r²SCAN+rVV10": 21.3, "r²SCAN": 19.9, "PBEsol": 24.4, "LDA": 25.8, "HSE06": 21.6}, "C33_GPa": {"r²SCAN+rVV10": 192, "r²SCAN": 193, "PBEsol": 171, "LDA": 177, "HSE06": 190}, "C11_GPa": {"r²SCAN+rVV10": 259, "r²SCAN": 258, "PBEsol": 248, "LDA": 260, "HSE06": 261}, "C12_GPa": {"r²SCAN+rVV10": 146, "r²SCAN": 142, "PBEsol": 144, "LDA": 154, "HSE06": 143}, "C13_GPa": {"r²SCAN+rVV10": 128, "r²SCAN": 125, "PBEsol": 127, "LDA": 135, "HSE06": 128}, "C44_GPa": {"r²SCAN+rVV10": 93, "r²SCAN": 92, "PBEsol": 89, "LDA": 93, "HSE06": 95}, "sound_speed_along_c_km_per_s": {"r²SCAN+rVV10": 7.57, "r²SCAN": 7.56, "PBEsol": 7.29, "LDA": 7.38, "HSE06": 7.57}, "gap_eV": {"r²SCAN+rVV10": 3.29, "r²SCAN": 3.32, "PBEsol": 2.87, "LDA": 2.83, "HSE06": 4.16}, "lattice_constants_A": {"r²SCAN+rVV10": [3.367, 5.041], "r²SCAN": [3.37, 5.062], "PBEsol": [3.372, 5.008], "LDA": [3.348, 4.95], "HSE06": [3.369, 5.045]}, "what_explains_them_in_r²SCAN+rVV10": {"c_over_a": 1.497, "mean_u": 0.4027, "least_and_most_buckling_of_a_column_A": [0.25, 0.64], "volume_per_cation_site_A3": 24.74, "density_g_per_cm3": 4.247, "by_element": {"Al": {"coordination": 3.9, "bond_A": 1.917, "bader_charge_e": 2.49, "born_charge_11_33_e": [2.69, 2.74], "shift_against_N_pm_per_MV_per_cm": 0.31, "shift_against_N_pm_per_percent_of_strain": 1.09}, "Sc": {"coordination": 4.0, "bond_A": 2.099, "bader_charge_e": 1.88, "born_charge_11_33_e": [3.04, 3.34], "shift_against_N_pm_per_MV_per_cm": 0.52, "shift_against_N_pm_per_percent_of_strain": 2.17}, "Gd": {"coordination": 4.2, "bond_A": 2.259, "bader_charge_e": 1.86, "born_charge_11_33_e": [3.17, 3.43], "shift_against_N_pm_per_MV_per_cm": 0.52, "shift_against_N_pm_per_percent_of_strain": 2.16}, "N": {"coordination": 3.6, "bond_A": 1.983, "bader_charge_e": -2.21, "born_charge_11_33_e": [-2.87, -3.03]}}, "largest_shear_stress_that_the_held_shape_leaves_GPa": 0.6, "effective_polar_frequency_11_33_per_cm": [558, 439], "ions'_part_of_the_permittivity_33": {"linear": 9.3, "between fields of ±1 MV/cm": 9.28}, "with_the_ions_clamped": {"e33_C_per_m2": -0.52, "C33_GPa": 341}, "ions'_part_of_e33_C_per_m2": {"linear": 3.13, "between strains of ±0.5%": 3.14}}}}, "changes": {"from": "AlN with Sc on 33.3% of the cation sites, stress-free", "the wurtzite phase's static permittivity along c": {"r²SCAN+rVV10": 1.98, "r²SCAN": 2.01, "PBEsol": 2.12, "LDA": 2.06, "HSE06": 1.91, "methods_agree_on_the_sign": "yes"}, "the wurtzite phase's e33, in C/m²": {"r²SCAN+rVV10": 0.1, "r²SCAN": 0.11, "PBEsol": 0.11, "LDA": 0.09, "HSE06": 0.08, "methods_agree_on_the_sign": "yes"}, "the wurtzite phase's d33 with its plane clamped, in pm/V": {"r²SCAN+rVV10": 1.58, "r²SCAN": 1.72, "PBEsol": 1.83, "LDA": 1.31, "HSE06": 1.55, "methods_agree_on_the_sign": "yes"}, "the wurtzite phase's thickness coupling kt², in %": {"r²SCAN+rVV10": 0.3, "r²SCAN": 0.6, "PBEsol": 0.4, "LDA": -0.6, "HSE06": 0.2, "methods_agree_on_the_sign": "no"}, "the wurtzite phase's C33, in GPa": {"r²SCAN+rVV10": -17, "r²SCAN": -20, "PBEsol": -14, "LDA": -10, "HSE06": -18, "methods_agree_on_the_sign": "yes"}}, "r²SCAN+rVV10_structure_of_the_wurtzite_phase": {"cell_A": [[10.1, 0.0, 0.0], [0.0, 11.662, 0.0], [0.0, 0.0, 10.081]], "fractional_positions": {"Al": "0.9997 0.0077 0.0048; 0.1661 0.2364 0.0170; 0.9891 0.1533 0.2493; 0.9876 0.0058 0.5019; 0.9970 0.1520 0.7587; 0.1585 0.9295 0.2558; 0.0037 0.5073 0.5098; 0.9958 0.6751 0.7662; 0.1595 0.9234 0.7537; 0.3455 0.1621 0.2607; 0.5093 0.4046 0.2680; 0.5151 0.2414 0.5048; 0.3420 0.4977 0.0225; 0.4960 0.7583 0.0015; 0.5108 0.9222 0.2577; 0.5044 0.7538 0.5028; 0.5031 0.9141 0.7464; 0.8372 0.2366 0.0047; 0.6654 0.1622 0.2556; 0.6700 0.0047 0.5040; 0.8273 0.2311 0.5037; 0.6737 0.1557 0.7502; 0.8269 0.9321 0.2538; 0.6646 0.5004 0.5029; 0.6643 0.6797 0.7619; 0.8369 0.9267 0.7567", "Sc": "0.1711 0.4093 0.2328; 0.0006 0.4899 0.9993; 0.1685 0.7599 0.9809; 0.1582 0.7614 0.5135; 0.3284 0.9962 0.0103; 0.4958 0.2494 0.9945; 0.3403 0.9894 0.4814; 0.3346 0.1524 0.7421; 0.5013 0.4163 0.7235; 0.3372 0.6852 0.2394; 0.3407 0.5129 0.4729; 0.3453 0.6748 0.7478; 0.6634 0.0031 0.9935; 0.8309 0.3998 0.2596; 0.8279 0.7679 0.9864; 0.6542 0.6678 0.2400", "Gd": "0.1597 0.2442 0.4825; 0.1825 0.4142 0.7622; 0.9980 0.6753 0.2378; 0.8366 0.4044 0.7285; 0.6608 0.4954 0.9890; 0.8145 0.7568 0.5073", "N": "0.9957 0.9990 0.1929; 0.1670 0.2244 0.2128; 0.9721 0.1555 0.4335; 0.1574 0.4342 0.4475; 0.9983 0.9962 0.6927; 0.1526 0.2293 0.7049; 0.0026 0.1658 0.9521; 0.1840 0.4044 0.9983; 0.9932 0.4870 0.1988; 0.1760 0.7805 0.1876; 0.9990 0.6615 0.4613; 0.1435 0.9308 0.4423; 0.0089 0.5231 0.7043; 0.1553 0.7600 0.7282; 0.9955 0.6662 0.9600; 0.1520 0.9346 0.9398; 0.3385 0.0007 0.2264; 0.5026 0.2470 0.2072; 0.3616 0.1641 0.4505; 0.5173 0.4022 0.4612; 0.3325 0.9780 0.6939; 0.5181 0.2354 0.6948; 0.3220 0.1642 0.9521; 0.4699 0.4148 0.9302; 0.3575 0.4979 0.2176; 0.4998 0.7745 0.1864; 0.3378 0.6956 0.4529; 0.5275 0.9090 0.4452; 0.3441 0.5145 0.6750; 0.5202 0.7606 0.6900; 0.3452 0.6573 0.9653; 0.4921 0.9088 0.9341; 0.6620 0.0070 0.2013; 0.8293 0.2271 0.1932; 0.6672 0.1631 0.4456; 0.8345 0.4113 0.4772; 0.6669 0.9956 0.6994; 0.8367 0.2118 0.6882; 0.6760 0.1723 0.9376; 0.8434 0.3905 0.9540; 0.6596 0.4857 0.2118; 0.8136 0.7758 0.2034; 0.6370 0.6510 0.4430; 0.8292 0.9402 0.4422; 0.6629 0.5246 0.7003; 0.8328 0.7597 0.7375; 0.6511 0.6846 0.9498; 0.8446 0.9397 0.9413"}}, "run_times": ["one phase's search with PET-MAD, and its r²SCAN+rVV10 relaxations in our DFT code, 2 runs (96 atoms): 159 to 239 s each on 8 vCPUs (AMD EPYC).", "r²SCAN+rVV10 relaxations and responses to fields and strains, for 1 phase, in our DFT code (96 atoms): 878 s on 16 vCPUs (AMD EPYC).", "the phases relaxed again in r²SCAN, in our DFT code, with steps from PET-MAD (96 atoms): 55 s on 8 vCPUs (AMD EPYC).", "r²SCAN relaxations and responses to fields and strains, for 1 phase, in our DFT code (96 atoms): 391 s on 16 vCPUs (AMD EPYC).", "the phases relaxed again in PBEsol, in our DFT code, with steps from PET-MAD (96 atoms): 59 s on 8 vCPUs (AMD EPYC).", "PBEsol relaxations and responses to fields and strains, for 1 phase, in our DFT code (96 atoms): 495 s on 16 vCPUs (AMD EPYC).", "the phases relaxed again in LDA, in our DFT code, with steps from PET-MAD (96 atoms): 59 s on 8 vCPUs (AMD EPYC).", "LDA relaxations and responses to fields and strains, for 1 phase, in our DFT code (96 atoms): 382 s on 16 vCPUs (AMD EPYC).", "HSE06 relaxations and responses to fields and strains, for 1 phase, in our DFT code (96 atoms): 169 s on one H200."]}